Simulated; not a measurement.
{"formula": "Ba2YTaO6", "space_group": "Fm-3m", "property": "point defect", "of": {"defect": "Ba vacancy"}, "method": {"name": "HSE06 supercell at one k-point, with the atoms held where r²SCAN left them after a search in PBEsol, and corrected for its size", "program": "VASP 6.6.1, with our DFT code for the band gap and the permittivities, and pydefect 0.10.1 for the correction", "known_error": "This sort of defect wasn't checked systematically, but donors' levels deeper than 0.1 eV were 0.3 eV from measured ones on average, and anion vacancies' 0.5 eV; it binds localised holes less deeply than our study in r²SCAN, by up to 2 eV in the widest gaps."}, "notes": ["At a charge of 0 or above, the vacancy's holes can bond the anions around it in many ways. So further starting structures brought those anions together, or moved one towards the empty site. The most promising new structures, if any, were also relaxed in r²SCAN, and count where it finds them clearly lower. A still lower one isn't ruled out.", "In such a compound of Ta, HSE06's gap may be too wide as well as too narrow, and the levels' depths err with it.", "The remaining notes are on the crystal's structure and ground state.", "In a wide-gap oxide of Ti, V, Nb, Ta, Mo or W, the gap in r²SCAN is typically 0 to 15% below the measured edge of absorption, by our tests."], "caution": "Some of these results are doubtful; see the notes after them.", "values": {"host_band_gap_eV": 4.96, "stable_charges": null, "transition_levels": [{"charges": "+2/0", "above_valence_band_eV": null, "below_conduction_band_eV": null}, {"charges": "0/-2", "above_valence_band_eV": null, "below_conduction_band_eV": null}]}, "structure": {"cell": {"a": 8.458}, "sites": [["Ba", "8c", 0.25, 0.25, 0.25], ["Y", "4a", 0, 0, 0], ["Ta", "4b", 0.5, 0.5, 0.5], ["O", "24e", 0.2643, 0, 0]], "relaxed_in": "r²SCAN", "starting_structure": "a calculated one from the Materials Project"}, "ground_state": {"method": "r²SCAN", "program": "our DFT code", "energy_above_hull_meV_per_atom": 0, "magnetic_order": "none"}, "notes_on_the_results": {"notes": ["The perfect crystal gains by a distortion that a defect or a carrier set off in another calculation, so it is probably unstable at 0 K, and these numbers are for the undistorted form.", "Charges from +2 to −2 were calculated, in a supercell of 60 atoms whose images lie 10.4 Å apart. There, at one mean-value k-point, away from Γ, VASP relaxed 22 defect structures with PBEsol, and then, with r²SCAN, the best at each charge that the defect held. A relaxation stops, often at its first step in the second functional, once it is predicted to gain under 4 meV more in the first or 8 meV in the second, and that gain is counted. One that runs out of steps may have up to 50 meV left. The size correction (after Kumagai and Oba) uses a static permittivity of 44.", "VASP then ran HSE06 on four of the defect's structures and on the perfect cell, with the atoms held. Those are the states that were stable in r²SCAN or might become so, and the hybrid hasn't tested any other charge. The valence-band top is the perfect cell's highest level, moved by r²SCAN's step from its k-point to the true top, and the gap of 5.0 eV is HSE06's by our DFT code. These values leave out spin–orbit coupling, which narrows the ground state's gap by 0.07 eV.", "As the Fermi level rises through the gap, the defect's charge seems to go from +2 to 0, then −2. (+2/0) isn't settled: at a charge of +1, its electron might trap itself in so polar a crystal, and no distortion that would trap it was calculated. Whatever that state's energy, the charges +2 and 0 cross 0.47 eV above the valence-band top and 4.49 eV below the conduction-band bottom. The charge of 0 may not be stable at all, since the state at a charge of +1 may lie lower. (0/−2) isn't settled: at a charge of −1, the study in r²SCAN, with self-interaction taken out, traps its hole, and the hybrid binds it less than that study does, and by under 0.6 eV if at all, on a structure from that study. Whatever that state's energy, the charges 0 and −2 cross 0.58 eV above the valence-band top and 4.38 eV below the conduction-band bottom. The charge of 0 may not be stable at all, since the state at a charge of −1 may lie lower.", "Counting from the valence-band top, the study from r²SCAN's energies, in the same gap, has (+2/−1) unsettled at 0.32 eV; (−1/−2) at 0.83 eV. That study's energy at a charge of −1 isn't plain r²SCAN's, whose self-interaction tends to spread a carrier. The trapped hole's energy is taken from its orbital, as calculated in the same structure without that carrier.", "At a charge of −2, its 12 nearest O (at first 2.99 Å away) move about 0.15 Å outwards. At a charge of 0, its 12 nearest O (at first 2.99 Å away) move by up to 0.2 Å outwards and 0.5 Å inwards, and two O have formed a bond of 1.51 Å. At a charge of +2, its 12 nearest O (at first 2.99 Å away) move by up to 0.3 Å outwards and 0.5 Å inwards, and 4 atoms have between them formed 2 O–O bonds of 1.51 Å.", "At a charge of +2, HSE06 leaves a force of 0.7 eV/Å, net of any in the perfect cell, on an atom, so that state might gain up to some tenths of an eV by relaxing. With self-interaction taken out, the study in r²SCAN traps a hole 0.83 eV from the valence-band top, at a charge of −1. Methods can differ by half an eV or more on such a carrier, even on one structure.", "These further numbers aren't settled. A state at a charge of −1 isn't counted, since a carrier is bound less than in r²SCAN with its self-interaction taken out. If it is counted, then by HSE06's own states, at +2, 0, −1 and −2, the metastable (−1/−2) lies 0.54 eV above the valence-band top.", "Another form of this crystal is 1 meV per atom lower, so this one may be unstable to a distortion that this supercell can't hold."]}, "run_times": {"this_property": ["Our DFT code, HSE06 single point (10 atoms, 4×4×4 k-mesh): 15 s on 16 vCPUs (AMD EPYC).", "Our DFT code, r²SCAN single point with band energies (10 atoms, 5×5×5 k-mesh, bands at 4 k-points): 6 s on 4 vCPUs (AMD EPYC).", "Our DFT code, r²SCAN DFPT Γ-point phonons, permittivity and Born charges with their ground state (10 atoms, 4×4×4 k-mesh, further k-points of its own for the field's response): 40 s on 4 vCPUs (Intel Xeon).", "pydefect, finite-size charge corrections, 29 runs: 2 to 4 s each on 4 vCPUs, summing to 75 s.", "Its runs, timed or not, include those on the perfect crystal, and the semilocal search for the defect's structures."]}}